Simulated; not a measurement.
{"title": "Diffusion of Os through Ru, by vacancies", "series": ["Guests in Ru, on the host's site", "Os in elemental metals, on the host's site"], "method": "Plane-wave PAW DFT in our DFT code, in a neutral periodic cell of the ideal crystal, of fixed size, at 0 K, with no zero-point energy or spin–orbit coupling. The learned potential PET-OMat-S 1.0 proposed starting structures, and gives none of the values. r²SCAN relaxed them with quicker settings: a 3×3×2 k-mesh, a smearing of 0.2 eV, coarser grids, larger cores for a host's late metals, and plane waves that fade out around 390 eV. r²SCAN's energies are single points at those structures, on a 6×6×5 mesh (interpolated from a coarser one) with that cutoff at 570 eV and a search for lower electronic and magnetic states, and are extrapolated from a smearing of 0.1 eV to none. PBEsol, RPBE and optB86b-vdW gave single points on the coarse mesh, with spin only where r²SCAN has moments and with those structures stretched to each one's own lattice, and take r²SCAN's correction for the mesh.", "search": "The potential found 9 forms and tried 24 paths between them. r²SCAN then made 10 relaxations, screened the saddles that could matter by single points, and made 6 climbing-image elastic bands, from bent starts. No saddle's vibrations were calculated. The search allows one vacancy, within 4.8 Å of the guest, and at most one host atom on a wrong site, so it leaves out clusters of vacancies. This is diffusion through the perfect lattice, while in a real film grain boundaries are often much faster.", "definitions": "The migration barrier is the highest saddle of the lowest path found on which the guest can travel without end, over the defect's lowest form. The pair has to travel as a whole, so the vacancy must also get round the guest, or leave it and come back. A binding energy is positive where the two attract. The activation energies are the highest saddle over the lone guest on its site, with and without the cost of making the vacancy, and hold at low temperature while few guests are paired. But where a vacancy costs less than the binding energy, most guests on these sites are paired in equilibrium, so the one with equilibrium vacancies counts from the pair, and equals the migration barrier. Clusters aren't allowed for. A guest that prefers another sort of site has to pay that difference too. A removed host atom joins the host. A relaxation volume is by how much the defect would swell the crystal at a fixed shape (which the bulk modulus also assumes), and directions are on the conventional cell's three axes.", "known_errors": "Against measurements, the main method's activation energies were 7% off on average (0.23 eV, and at worst 32% too low, for Pt in Pt) for self-diffusion in 9 metals, and 6% off on average (0.22 eV, and at worst 17% too high, for Al in Zr) for 14 solutes in Ni, W, Ti and Zr. Differences between guests in one host were off by 0.28 eV, which is 74% of their mean size, and 10 of the 11 over 0.3 eV had the right sign. That misses our mark for the differences. The barrier wasn't checked apart from the other terms. In tests, a final mesh 1.6 times as dense moved 9 barriers by 0.01 eV on average (0.4% of their size, and 0.03 eV at most), and 21 vacancies' formation energies by 0.03 eV on average (1.4% of their size, and 0.13 eV at most). Cells of twice the size moved 14 barriers by 0.09 eV on average (3.0% of their size, and 0.39 eV at most), and 12 vacancies' formation energies by 0.07 eV on average (2.3% of their size, and 0.29 eV at most). VASP in our DFT code's place moved 7 barriers by 0.01 eV on average (0.3% of their size, and 0.02 eV at most), and 4 vacancies' formation energies by 0.01 eV on average (0.3% of their size, and 0.02 eV at most). The search can miss a lower path or form. Of 53 routes that a test searched again, twice as hard and with other potentials, 4 ended with a saddle or a resting form over 0.1 eV lower, and 2 with one that much higher, by up to 23% of the barrier. Binding energies are less sure in proportion. The denser mesh moved 7 of them by 0.03 eV on average (9% of their size, and 0.06 eV at most), and the larger cells moved 10 by 0.04 eV (10%, and 0.14 eV at most).", "host": {"name": "Ru", "structure": "hexagonal close-packed", "space_group": "P6_3/mmc (194)", "r²SCAN lattice constants, Å": [2.704, 2.704, 4.263], "r²SCAN bulk modulus, GPa": 338, "supercell": "96 sites, at least 10.82 Å from their images"}, "values": {"migration barrier, eV": {"r²SCAN": 2.7, "PBEsol": 2.76, "RPBE": 2.49, "optB86b-vdW": 2.6}, "vacancy's formation energy, eV": {"r²SCAN": 2.82, "PBEsol": 3.04, "RPBE": 2.65, "optB86b-vdW": 2.93}, "activation energy with equilibrium vacancies, eV": {"r²SCAN": 5.49, "PBEsol": 5.78, "RPBE": 5.11, "optB86b-vdW": 5.51}, "binding energy of the lowest pair, eV": {"r²SCAN": 0.02, "PBEsol": 0.02, "RPBE": 0.02, "optB86b-vdW": 0.02}, "activation energy at a fixed concentration of vacancies, eV": {"r²SCAN": 2.67, "PBEsol": 2.74, "RPBE": 2.47, "optB86b-vdW": 2.58}, "r²SCAN binding energy of a pair 4.68 Å apart, partly with the quicker settings, eV": -0.01, "the path's highest hop that moves the guest": {"in which": "the guest moves 2.58 Å", "its top over the lowest pair, eV": {"r²SCAN": 2.7, "PBEsol": 2.76, "RPBE": 2.49, "optB86b-vdW": 2.6}}, "directions": "That barrier is for travel in all three dimensions.", "agreement": "r²SCAN, PBEsol, RPBE and optB86b-vdW put the migration barrier from 2.49 to 2.76 eV, a spread of 10% of r²SCAN's value."}, "rates": {"about": "Each is log₁₀ of a rate in s⁻¹, as ν exp(−E/kT) with that functional's energy. ν is 3.3 THz, the frequency in a sine-shaped well of the limiting hop's r²SCAN height, length and mass. That leaves out the entropy and the number of equivalent hops, which can add two or more decades, and an error of 0.1 eV is 0.75 decades at 400 °C.", "one pair's passages over the highest saddle": {"100 °C": {"r²SCAN": -23.9, "PBEsol": -24.7, "RPBE": -21.1, "optB86b-vdW": -22.6}, "400 °C": {"r²SCAN": -7.7, "PBEsol": -8.1, "RPBE": -6.1, "optB86b-vdW": -7.0}, "800 °C": {"r²SCAN": -0.1, "PBEsol": -0.4, "RPBE": 0.8, "optB86b-vdW": 0.3}}, "one guest atom's, with equilibrium vacancies": {"100 °C": {"r²SCAN": -61.6, "PBEsol": -65.5, "RPBE": -56.5, "optB86b-vdW": -62.0}, "400 °C": {"r²SCAN": -28.6, "PBEsol": -30.7, "RPBE": -25.8, "optB86b-vdW": -28.8}, "800 °C": {"r²SCAN": -13.3, "PBEsol": -14.6, "RPBE": -11.5, "optB86b-vdW": -13.4}}}, "the lowest form, in r²SCAN": {"form": "The guest is on a site of Ru, 0.02 Å from its centre. Empty site: Ru (3.8 Å from the guest).", "guest's nearest atoms' distances, Å": {"Ru": [2.63, 2.63, 2.63, 2.65, 2.65, 2.66, 2.7, 2.7, 2.71, 2.71, 2.71, 2.71]}, "guest's Bader charge, e": -0.13, "guest's Bader volume, Å³": 14.8, "guest's moment, μB": 0.0, "relaxation volume, Å³": -3.7, "atoms around the guest (x y z from it, Å)": "Ru 0.00 1.56 2.12; Ru 1.35 -0.78 2.12; Ru -1.36 -0.79 2.11; Ru 0.00 1.56 -2.13; Ru 1.35 -0.78 -2.13; Ru -1.36 -0.78 -2.14; Ru 2.70 0.03 -0.01; Ru 1.38 2.32 -0.01; Ru -1.37 2.34 -0.01; Ru 1.34 -2.35 -0.01; Ru -1.36 -2.35 -0.02; Ru -2.71 0.00 -0.02"}, "the highest saddle, in r²SCAN": {"on a hop in which": "the guest moves 2.58 Å", "guest's nearest atoms' distances, Å": {"Ru": [2.45, 2.45, 2.45, 2.45, 2.95, 2.96, 2.97, 2.97]}, "guest's Bader charge, e": -0.04, "guest's Bader volume, Å³": 18.2, "guest's moment, μB": 0.0, "relaxation volume, Å³": -1.1, "atoms around the guest (x y z from it, Å)": "Ru 2.13 0.40 -1.14; Ru -0.72 2.05 1.14; Ru 0.71 -2.05 -1.14; Ru -2.14 -0.41 1.13; Ru 1.99 1.91 1.06; Ru 0.65 2.68 -1.06; Ru -0.67 -2.69 1.06; Ru -2.00 -1.92 -1.06; Ru 0.65 -0.38 -3.17; Ru -0.66 0.37 3.16"}, "path": {"about": "Energies here are r²SCAN's with the quicker settings, over form A, which is the lowest with the final ones. These hops can be repeated without end, and each round advances the guest by 1.35 Å along [0 1 0] on average.", "forms": {"A": {"energy, eV": 0.0, "form": "The guest is on a site of Ru, 0.02 Å from its centre. Empty site: Ru (3.8 Å from the guest)."}, "B": {"energy, eV": 0.04, "form": "The guest is on a site of Ru, 0.04 Å from its centre. Empty site: Ru (2.6 Å from the guest)."}}, "hops": [{"from": "A", "to": "B", "in which": "an atom of Ru moves 2.69 Å", "top, eV": null, "note": "Its top wasn't converged in DFT, but was judged to lie below the highest."}, {"from": "B", "to": "B", "in which": "the guest moves 2.58 Å", "top, eV": 2.88}, {"from": "B", "to": "A", "in which": "an atom of Ru moves 2.69 Å", "top, eV": null, "note": "Its top wasn't converged in DFT, but was judged to lie below the highest."}]}, "run_times": ["r²SCAN relaxation of the perfect supercell, in our DFT code (96 atoms): 94 s on 16 vCPUs (AMD EPYC).", "r²SCAN single points at the full cutoff, on the fine mesh with a search for lower electronic states, and on the coarse mesh, in our DFT code, 2 runs (95 to 96 atoms): 2,082 to 2,390 s each on 16 vCPUs (Intel Xeon).", "single points in PBEsol, RPBE, optB86b-vdW, in our DFT code, 2 runs (95 to 96 atoms): 419 to 476 s each on 8 vCPUs (AMD EPYC, Intel Xeon).", "relaxations of a reference crystal or molecule in each functional, in our DFT code, 4 runs (2 atoms): 12 to 20 s each on 8 vCPUs (AMD EPYC).", "a search for forms and paths with the learned potential PET-OMat-S 1.0, which only proposes structures (95 atoms): 155 s on 8 vCPUs (AMD EPYC).", "a stretch of the search for the lowest path, which is many r²SCAN relaxations and elastic bands, in our DFT code (95 atoms): 136 s on one H100.", "r²SCAN single points at the full cutoff, on the fine mesh with a search for lower electronic states, and on the coarse mesh, in our DFT code, 5 runs (95 to 96 atoms): 53 to 84 s each on one H100.", "single points in PBEsol, RPBE, optB86b-vdW, in our DFT code, 2 runs (95 to 96 atoms): 13 to 43 s each on one H100.", "a search for single sites' forms with the learned potential PET-OMat-S 1.0, which only proposes structures, 2 runs (95 to 96 atoms): 58 to 113 s each on 4 vCPUs (AMD EPYC).", "r²SCAN relaxations of one site, in our DFT code, 2 runs (95 to 96 atoms): 80 to 365 s each on 8 vCPUs (AMD EPYC, Intel Xeon 6975P-C)."]}